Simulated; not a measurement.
{"formula": "KCuPuSe2S", "space_group": "P2_1/m", "property": "band gap", "method": {"name": "HSE06, without phonons or spin–orbit coupling", "program": "dft", "known_error": "In our tests HSE06 left no gap in two magnets that are measured to have one of about 1 eV or more."}, "notes": ["The calculation keeps the crystal's symmetry, so it could miss a gap that needs orbitals or charges to order, or atoms to pair.", "The remaining notes are on the crystal's structure and ground state.", "A partly filled 5f shell has several states in r²SCAN, and a calculation can end in one that is up to 0.1 eV per atom above the lowest, with another gap and another ranking of the magnetic orders.", "r²SCAN puts the filled 5f levels of plutonium too high and the empty ones too low, which can close a gap.", "r²SCAN+rVV10 can give a metal moments that are too large, or that the real one lacks, and can choose the wrong order."], "caution": "The crystal's structure or ground state is in some doubt; see the notes after the results.", "values": {"band_gap_eV": 0.0}, "structure": {"cell": {"a": 8.634, "b": 4.051, "c": 9.316, "beta": 106.87}, "sites": [["K", "2e", 0.2147, 0.25, 0.2454], ["Cu", "2e", 0.0781, 0.25, 0.5897], ["Pu", "2e", 0.6746, 0.25, 0.1554], ["Se", "2e", 0.105, 0.25, 0.8591], ["Se", "2e", 0.7848, 0.25, 0.4685], ["S", "2e", 0.5405, 0.25, 0.8499]], "relaxed_in": "r²SCAN+rVV10", "starting_structure": "a calculated one from the Open Quantum Materials Database"}, "ground_state": {"method": "r²SCAN+rVV10", "program": "dft", "energy_above_hull_meV_per_atom": 45, "band_gap_eV": 0.0, "band_gap_with_spin_orbit_eV": 0.0, "magnetic_order": "antiferromagnetic", "kind_of_order_is_decided_in_this_method": false}, "notes_on_the_results": {"notes": ["The remaining notes are on the crystal's structure and ground state.", "The ground state's moments on plutonium are the spins alone, without the orbital moments that spin–orbit coupling brings. The real moments on plutonium, and their order, may be quite different, or they may vanish.", "The magnetic order is undecided, since the lowest states are too close to rank with confidence."]}, "run_times": {"this_property": ["HSE06 single point with band energies (24 atoms, 30 k-points, bands at 8 k-points, spin-polarised): 2.3 h on 32 vCPUs (Intel Xeon).", "PBEsol+U single point, 3 runs (24 atoms, 6 k-points, spin-polarised): 1.8 to 13 min each on 4 vCPUs (Intel Xeon), summing to 17 min.", "PBEsol+U search for the lowest filling of the orbitals (24 atoms, 6 k-points, spin-polarised, light settings): 12 min on 4 vCPUs (Intel Xeon).", "HSE06 single point with band energies, with its SCF unconverged, 6 runs (24 atoms, 30 k-points, bands at 8 k-points, spin-polarised): 8.1 to 36 min each on 32 vCPUs (Intel Xeon), summing to 1.7 h.", "Together these used 130 vCPU-hours."]}}